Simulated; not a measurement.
{"formula": "C14H8O2", "space_group": "P2_1/c", "property": "relaxed structure and formation energy", "method": {"name": "r²SCAN+rVV10", "program": "dft", "known_error": "On molecular and organic crystals with hydrogen in our tests, none with a Hubbard U, it put 14 formation energies 0.1 eV per atom below their measured enthalpies, and made volumes 5% too small, on average. Its competing phases and elements may have used any of our builds. Put on one zero, their energies agreed within 0.13 meV per atom in nine of ten, but about one magnetic run in fifty ended in another state."}, "notes": ["The hull is built from a list of measured and predicted phases of these elements, in the same method. Most of those were relaxed by a learned potential and then loosely by DFT, which in a few left the potential's cell as it was.", "The formation energy leaves out zero-point energy, which matters with so much hydrogen.", "The cohesive energy is relative to free atoms, and not to free molecules.", "An organic compound can lie far above the hull and still keep, since its bonds change only over high barriers.", "The groups are judged by their atoms' distances, and leave out bonds to metals.", "A label such as C1 counts that element's sites, in the structure's order.", "The formation energy is relative to graphite, H₂ molecules and O₂ molecules.", "In a crystal of molecules, the gap in r²SCAN+rVV10 was typically 35 to 45% narrower than by G₀W₀ in our tests."], "values": {"formation_energy_eV_per_atom": -0.067, "energy_above_hull_meV_per_atom": 253, "cohesive_energy_eV_per_atom": 5.58, "band_gap_eV": 2.08, "gap_is_direct": false, "least_direct_gap_eV": 2.27, "density_g_per_cm3": 1.58, "volume_Å3_per_atom": 9.11, "magnetic_order": "none", "covalent_groups_of_non_metals_per_formula_unit": {"C14H8O2": 1}, "dimensions_of_bonding": 0, "is_polar": false, "nearest_neighbours_Å": {"C–H": 1.08, "C–C": 1.34, "C–O": 1.37}, "neighbours": {"C1 and C2": "3 C at 1.38 to 1.44 Å", "C3, C4 and C7": "1 H at 1.08 to 1.09 Å and 2 C at 1.34 to 1.44 Å (C–C–C 120 to 121°)", "C5": "2 C at 1.38 and 1.41 Å and 1 O at 1.38 Å", "C6": "1 H at 1.08 Å, 1 C at 1.34 Å and 1 O at 1.37 Å (C–C–O 124°)", "H1, H2, H3 and H4": "1 C at 1.08 to 1.09 Å", "O": "2 C at 1.37 and 1.38 Å (118° apart)"}, "lowest_mixture_of_other_formulas": [{"formula": "C", "share_of_atoms": 0.542}, {"formula": "H2O", "space_group": "R-3", "share_of_atoms": 0.25, "formation_energy_eV_per_atom": -1.067, "structure_is_from": "the Materials Project"}, {"formula": "CH4", "space_group": "I-43m", "share_of_atoms": 0.208, "formation_energy_eV_per_atom": -0.258, "structure_is_from": "the Materials Project"}], "energy_above_that_mixture_meV_per_atom": 253}, "measured": ["Measured at an unlisted temperature: a = 9.027 Å, b = 3.922 Å, c = 15.740 Å and β = 121.81° (Bideau et al., Acta Crystallographica C, 1992; COD 2000852). The relaxed volume is 7.7% smaller. In the measured cell, the relaxed fractional coordinates put every atom but H within 0.11 Å of its measured place, and every H within 0.36 Å. A measured place of H is often rough, above all where it was found with X-rays, which hardly see H and put it too near the atom that it is bonded to.", "Measured: volume 9.93 Å³/atom (260 K, diffraction).", "Measured: volume 9.86 Å³/atom (230 K, diffraction).", "Measured: volume 9.96 Å³/atom (diffraction)."], "structure": {"cell": {"a": 8.788, "b": 3.775, "c": 15.507, "beta": 121.78}, "sites": [["C", "4e", 0.0134, 0.2288, 0.1116], ["C", "4e", 0.0572, 0.5615, 0.484], ["C", "4e", 0.1175, 0.6553, 0.865], ["C", "4e", 0.1968, 0.2299, 0.6737], ["C", "4e", 0.243, 0.5119, 0.55], ["C", "4e", 0.2922, 0.7101, 0.9307], ["C", "4e", 0.3124, 0.1513, 0.1427], ["H", "4e", 0.0772, 0.5221, 0.7944], ["H", "4e", 0.2518, 0.0995, 0.7466], ["H", "4e", 0.3976, 0.6312, 0.9185], ["H", "4e", 0.4559, 0.1882, 0.1909], ["O", "4e", 0.3607, 0.6285, 0.5228]], "relaxed_in": "r²SCAN+rVV10", "before_relaxation": {"source": "a measured one from the Crystallography Open Database", "space_group": "P2_1/c", "cell": {"a": 9.027, "b": 3.922, "c": 15.74, "beta": 121.81}, "sites": [["C", "4e", 0.0107, 0.225, 0.1087], ["C", "4e", 0.0568, 0.559, 0.4848], ["C", "4e", 0.1193, 0.674, 0.8693], ["C", "4e", 0.1875, 0.233, 0.6685], ["C", "4e", 0.2356, 0.503, 0.5496], ["C", "4e", 0.2853, 0.729, 0.9323], ["C", "4e", 0.3036, 0.161, 0.1406], ["H", "4e", 0.078, 0.56, 0.806], ["H", "4e", 0.234, 0.15, 0.732], ["H", "4e", 0.384, 0.71, 0.923], ["H", "4e", 0.444, 0.23, 0.186], ["O", "4e", 0.3536, 0.616, 0.5236]]}}, "notes_on_the_results": {"notes": ["DFT reaches this structure both by itself and after a learned potential has taken the relaxation's first steps. No distortion of lower symmetry was looked for, except any that an order of spins or orbitals brings, so the crystal may be unstable against one.", "Its volume ends 8% smaller than in the measured structure from which it began. The calculation leaves out thermal and zero-point expansion.", "The strongest bonds, judged by their lengths, form separate C₁₄H₈O₂ groups, and the shortest contact between those is H–H at 2.31 Å. Between atoms other than H it is O–O at 3.04 Å.", "Another structure of this formula, one from the Materials Project in space group P2_1/c too, made of separate C₁₄H₈O₂ molecules whose atoms are bonded differently, lies 43 meV per atom below the crystal. That structure has a formation energy of −0.111 eV per atom and 9.3 Å³ per atom, and is listed with 48 atoms in its primitive cell. On its own mesh of k-points, that structure's gap is 2.3 eV in r²SCAN+rVV10.", "No moments survive from a start with parallel spins.", "The band gap is indirect, from the zone-boundary point k = (0.5, 0, 0) to a point near k = (0, 0.45, 0.08). The least direct gap lies at the zone-boundary point k = (0.5, 0, 0). Here k is in the reciprocal axes of the conventional cell."]}, "run_times": {"relaxation_and_ground_state": ["The learned potential PET-MAD, first guess at the structure, which DFT may not use (48 atoms): 75 s on 4 vCPUs (AMD EPYC).", "r²SCAN+rVV10 single point, 2 runs (48 atoms, spin-polarised): 10 s (20 k-points) and 10 s (24 k-points) on 16 vCPUs (AMD EPYC).", "r²SCAN+rVV10 relaxation, 5 runs (48 atoms): from 10 s (84 k-points, 2 steps) to 21 s (20 k-points, 15 steps) on 16 vCPUs (AMD EPYC), summing to 70 s.", "r²SCAN+rVV10 single point with band energies, 2 runs (48 atoms, 24 k-points): 7 s (bands at 31 k-points) and 20 s (bands at 73 k-points) on 16 vCPUs (AMD EPYC).", "Together these used 36 vCPU-minutes."]}}